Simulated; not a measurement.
{"formula": "PdTaF6", "space_group": "I4/mmm", "property": "magnetic ordering temperature, exchange couplings and magnons", "method": {"name": "r²SCAN fit to collinear orders' energies, with a classical Monte Carlo", "program": "The DFT code and UppASD 6.0.2", "known_error": "On insulators in our tests, it came within a quarter of the measured ordering temperature for 8 of 17, and was mostly too high."}, "notes": ["These values belong to the calculated collinear order, which may well not be the real one, and another order would have others.", "The couplings are from the energies of collinear orders, with the relaxed crystal held. 14 runs were made, in cells of up to 32 atoms. The k-meshes have 32 to 72 points.", "The model leaves out anisotropy, which can hold a collinear order against a small gain.", "The Curie–Weiss temperature is much rougher than an ordering temperature, and can have the wrong sign where couplings compete.", "A coupling's neighbours are the number of such pairs that an atom of its first site has, on average.", "With the same couplings, quantum spins S would have mean-field and Curie–Weiss temperatures (S + 1)/S times as large as these classical ones.", "The values leave out spin–orbit coupling.", "The remaining notes are on the crystal's structure and ground state.", "r²SCAN can choose the wrong magnetic order, or give one to a crystal that really has none."], "caution": "Some of these results are doubtful; see the notes after them.", "structure": {"cell": {"a": 6.246, "c": 8.263}, "sites": [["Pd", "2a", 0, 0, 0], ["Ta", "2b", 0, 0, 0.5], ["F", "4e", 0, 0, 0.2676], ["F", "8h", 0.2848, 0.2848, 0]], "relaxed_in": "r²SCAN", "starting_structure": "a calculated one from the Alexandria database"}, "values": {"curie_temperature_K": null, "mean_field_temperature_K": null, "curie_weiss_temperature_K": -7.0, "model_keeps_the_order": false, "magnon_bandwidth_meV": null, "mean_spins_with_what_they_induce_μB": {"Pd": 1.0}, "chief_couplings": [{"pair": "Pd–Pd", "distance_Å": 6.05, "neighbours": 8, "J_meV": 0.0}, {"pair": "Pd–Pd", "distance_Å": 6.25, "neighbours": 4, "J_meV": 0.0}, {"pair": "Pd–Pd", "distance_Å": 8.26, "neighbours": 2, "J_meV": -1.0}, {"pair": "Pd–Pd", "distance_Å": 8.83, "neighbours": 4, "J_meV": 0.06}]}, "ground_state": {"method": "r²SCAN", "program": "dft", "energy_above_hull_meV_per_atom": 103, "magnetic_order": "ferromagnetic", "kind_of_order_is_decided_in_this_method": false}, "notes_on_the_results": {"notes": ["They are fitted to E = −Σ J e·e over pairs of unit vectors, so a positive J favours parallel spins. There are 4 couplings, out to 8.8 Å, which take in those of longer bonds. The fit misses the energies by 0.00 meV per spin, where those energies span 2.3 meV per spin. One of the orders lies 2.0 meV per spin below the calculated order.", "All of one atom's couplings add up to: Pd −1.81 meV.", "Cooled in UppASD, the model ends in a spiral with a period of about 7.8 Å, 2.0 meV per spin below this order. In that state the Pd–Pd pairs at 6.05 Å that are parallel in this order have a mean cosine of 0.00, and the Pd–Pd pairs at 8.26 Å that are parallel in this order have a mean cosine of −1.00.", "In a classical Monte Carlo (UppASD) the cooled state orders at 3.8 K, against 8.8 K in mean field. Since that state isn't the collinear order that was calculated, neither of its temperatures is given as a value. The order's stiffness depends on distant couplings, which stand in for all longer ones, so the Monte Carlo's figure is rough.", "The remaining notes are on the crystal's structure and ground state.", "The crystal's relaxation began in space group Fm-3m with 8 atoms in the primitive cell, and didn't keep that symmetry.", "The magnetic order is undecided, since the lowest states are too close to rank with confidence.", "The gap depends on the order: in r²SCAN and on the same k-points, another state, with opposed spins and no net moment, has a gap that is 0.06 eV wider.", "Without a U, the gap in r²SCAN of a compound with moments on an open d shell can be several times too narrow."]}, "run_times": {"this_property": ["r²SCAN single point, 10 runs (spin-polarised): from 8 s (16 atoms, 64 k-points) to 31 s (32 atoms, 32 k-points) on 16 vCPUs, summing to 3.1 min.", "r²SCAN single point, 4 runs (16 atoms, spin-polarised): from 23 s to 61 s (both of those: 72 k-points) on 4 vCPUs (Intel Xeon), summing to 2.6 min.", "UppASD, classical Heisenberg Monte Carlo temperature scan with the model's ground state (1 spin and 9 couplings per cell, supercells of some thousands of spins): 25 s on 16 vCPUs (AMD EPYC).", "Together these used 67 vCPU-minutes."]}}